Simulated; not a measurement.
{"material": "amorphous Ta₅₉Al₄₁ oxide", "nominal_atomic_percent": {"Al": 13.27, "O": 67.64, "Ta": 19.09}, "how_its_cells_were_made": "The learned potential PET-MAD-S 1.6 cooled 6 melts of about 99 atoms (starting temperature 3800 to 4400 K) at 85 to 97 K/ps, with its pressure corrected to DFT's, to 45% of their starting temperature, and then to 300 K in a few ps. VASP, in r²SCAN+rVV10 without spin, then relaxed each glass's atoms and volume at 0 K. Springs kept the hot anions from pairing. So fast a quench leaves more disorder than a real glass has, and the composition may really crystallise or unmix.", "cell": "Number 1 of 6. One cell's values scatter about the glass's.", "atoms_in_the_cell": {"Al": 13, "O": 67, "Ta": 19}, "structure": {"method": "A learned potential's quench, last relaxed in r²SCAN+rVV10 by our DFT code.", "cubic_cell_side_angstrom": 11.048, "positions_angstrom": {"Al": [[2.03, 3.8, 1.25], [2.37, 4.14, 7.52], [1.52, 6.75, 9.34], [7.64, 7.67, 7.98], [9.12, 2.97, 3.33], [0.24, 10.84, 5.09], [6.28, 4.32, 3.91], [9.77, 0.25, 9.04], [3.95, 1.26, 8.0], [4.27, 2.99, 5.6], [5.1, 2.71, 1.39], [4.3, 9.78, 2.79], [3.33, 5.49, 4.0]], "O": [[5.98, 2.7, 2.97], [1.15, 3.72, 6.27], [3.4, 6.37, 2.41], [8.18, 9.15, 7.16], [4.92, 9.98, 10.12], [0.38, 11.0, 8.47], [5.65, 1.0, 7.86], [2.98, 11.04, 7.38], [9.78, 10.07, 4.77], [3.5, 1.5, 9.67], [6.16, 5.49, 2.54], [1.61, 4.99, 8.89], [3.73, 3.79, 1.25], [1.81, 4.61, 3.97], [1.32, 7.54, 3.46], [10.01, 1.43, 10.42], [8.42, 6.43, 7.1], [7.37, 10.18, 3.5], [10.79, 6.28, 10.01], [6.53, 5.41, 5.36], [3.71, 6.9, 5.04], [1.04, 5.27, 1.45], [8.34, 2.71, 6.14], [0.91, 3.25, 10.95], [9.99, 6.11, 4.12], [8.35, 8.98, 1.07], [10.56, 3.34, 8.35], [1.65, 0.57, 0.54], [7.4, 3.01, 8.68], [1.04, 9.57, 5.97], [0.38, 1.35, 5.89], [3.65, 5.26, 7.06], [5.24, 7.22, 0.1], [7.2, 0.18, 5.78], [3.1, 2.06, 4.7], [0.99, 0.5, 3.69], [8.09, 7.47, 9.67], [5.88, 2.3, 5.53], [5.92, 7.51, 7.61], [3.55, 2.81, 7.23], [5.45, 8.41, 2.87], [3.57, 9.38, 1.17], [8.08, 4.24, 3.88], [0.98, 8.09, 8.39], [1.18, 6.68, 5.91], [7.93, 0.67, 9.23], [3.18, 8.55, 6.78], [8.3, 1.38, 3.39], [9.89, 4.73, 6.21], [4.49, 4.29, 4.43], [6.41, 2.96, 0.21], [5.05, 0.13, 3.54], [1.35, 2.55, 2.29], [7.95, 7.73, 4.77], [9.11, 3.94, 10.56], [9.43, 1.05, 7.44], [10.78, 7.81, 1.11], [10.55, 3.15, 4.41], [3.06, 9.45, 3.96], [10.26, 11.01, 1.76], [9.79, 9.69, 9.88], [3.49, 7.2, 8.9], [9.84, 2.71, 1.77], [2.5, 9.73, 9.79], [4.48, 1.06, 1.17], [7.67, 0.76, 0.77], [2.23, 7.33, 10.99]], "Ta": [[7.38, 1.5, 7.46], [5.17, 6.87, 1.94], [8.13, 9.51, 5.32], [1.67, 9.83, 7.99], [10.81, 4.36, 9.89], [8.42, 10.7, 1.97], [2.2, 8.28, 5.06], [0.31, 5.3, 5.06], [7.92, 2.37, 10.4], [8.32, 5.87, 5.34], [1.33, 7.06, 1.62], [3.95, 8.45, 10.39], [4.24, 7.0, 7.07], [0.03, 1.52, 0.97], [1.36, 2.25, 4.23], [9.41, 8.18, 10.75], [10.19, 2.72, 6.56], [6.48, 1.11, 4.13], [3.42, 0.23, 10.96]]}}, "density": {"method": "The volume that VASP's r²SCAN+rVV10 gave after the learned potential's quench.", "known_error": "It was 4% from the measured density (root mean square) in 45 oxide glasses and dense films.", "g_per_cm3": 5.99}, "thermal_conductivity": {"method": "Calculated by the harmonic theory of Allen and Feldman, in r²SCAN+rVV10 without spin, by our plane-wave PAW DFT code. That relaxed the cell's atoms again at its volume, to 0.003 eV/Å, and found its force constants by perturbation theory, at 500 eV and Γ. They were interpolated to 4×4×4 wavevectors, with the long-ranged forces of the Born charges. A mode's diffusivity sums its couplings to the others by the heat flux, and we gave that sum's delta function a Gaussian's standard deviation of 1.2 meV, which is four spacings of the lower half of the modes. The modes have Bose–Einstein statistics, and the structure is frozen at every temperature. Anharmonicity, the long free paths of sound waves, any electrons' heat and a film's interfaces are left out.", "known_error": "It usually reads low, and it failed its check on films. For about 55 bulk oxide glasses at room temperature, it gave a median 0.8 of the measured value, and 0.65 to 1.1 for eight in ten. About a quarter of those were measured as diffusivities, which we multiplied by our own heat capacities. For 19 oxide and nitride films the median was 0.8 too, but that range was 0.5 to 1.6, and it predicted the changes between one laboratory's films no better than assuming none. In–Zn and In–Ga–Zn oxides read 0.45 to 0.75, and no oxide of Hf or Zr could be checked. Other temperatures are nearly unchecked, and the cold values can be much lower still, as Si₃N₄'s was at 100 K.", "at_300_k_w_per_m_k": 0.659, "along_x_y_and_z_at_300_k_w_per_m_k": [0.668, 0.614, 0.697], "by_temperature_w_per_m_k": {"100 K": 0.325, "150 K": 0.446, "200 K": 0.537, "250 K": 0.606, "300 K": 0.659, "400 K": 0.732, "500 K": 0.776, "600 K": 0.803}}, "dielectric_response": {"method": "Perturbation theory in r²SCAN+rVV10 by our DFT code, on a shifted 2×2×2 mesh, with the ions' part from the harmonic modes at Γ. One soft mode can dominate that part in a cell.", "known_error": "These weren't themselves checked against measurements. In 356 oxide cells both constants were a median 2% above those of a method in VASP, whose static constant erred by about 25% against measured oxides. That one was 1.6 to 1.8 times too high for five of nine films with much La or Zr, and only 0.4 to 0.6 of the four highest measured constants, those of Nb₂O₅, SrTa₂O₆, LaLuO₃ and a bismuth borate.", "electronic_dielectric_constant": 3.47, "static_dielectric_constant": 11.4, "mean_born_charges_e": {"Al": 3.17, "O": -2.1, "Ta": 5.24}}, "run_times": ["r²SCAN+rVV10 relaxation, perturbation theory with a field and Allen–Feldman sums in our DFT code (99 atoms): 522 s on 16 vCPUs (AMD EPYC)."]}